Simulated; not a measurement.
{"reaction": "[Au(H₂O)₂]⁺ + C₁₀H₁₂N₂O₈⁴⁻ ⇌ [Au(C₁₀H₁₃N₂O₈)(OH)]³⁻ + H₂O", "what": "Binding of C₁₀H₁₂N₂O₈⁴⁻, to give Au(I) with 1 × ethylenediaminetetraacetate, at a net charge of −3", "ligand": {"name": "ethylenediaminetetraacetate", "as_a_neutral_molecule": "C₁₀H₁₆N₂O₈", "SMILES_without_its_movable_protons,_and_with_its_donors_numbered": "[O-:3]C(=[O:7])C[N:1](CC([O-:4])=[O:8])CC[N:2](CC([O-:5])=[O:9])CC([O-:6])=[O:10]"}, "about": "An equilibrium in water at 25 °C and infinite dilution, of the sort that decides what wet etches, cleans and polishes dissolve and keep in solution. A complex here has one central atom, and is given in its lowest form found, with whatever number of bound waters that has. Ions and ligands are crossed to fill series, so many of these species would really precipitate, polymerise or react further, or form too slowly to be seen, and none of that is considered.", "series": ["Binding of C₁₀H₁₂N₂O₈⁴⁻, to give M(I) with 1 × ethylenediaminetetraacetate, at a net charge of −3", "Binding of L, with a charge of −4, to give Au(I) with 1 × L, at a net charge of −3", "Binding of C₁₀H₁₂N₂O₈⁴⁻, to give Au(I) with n × ethylenediaminetetraacetate, at a net charge of +1 − 4n"], "method": {"solvent": "There are two models of the water, both inside a continuum. The fuller one gives each solute 12 explicit outer waters, beyond any that are bound to its centre. The other has no outer waters. The continuum has no hydrogen bonds, and hydrates small or highly charged ions too weakly, so without outer waters a reaction that neutralises charge is often too favourable by many powers of ten.", "structures": "The learned potential OrbMol-v2, with a cheap continuum and corrections from DFT, searched the number of bound waters, the donors, the protons' places, the shape and the conformation. The lowest forms were then relaxed in B3LYP-D4 by PySCF, in C-PCM water with SMD's radii, with def2-SVP on H to F, def2-TZVP on heavier atoms (less the main groups' f functions), and diffuse functions on N, chalcogens and halogens. They were ranked by their free energy in ωB97M-V, the main method, less 8 kJ/mol for each bound water, which is our estimate of its gain from outer waters. The lowest was given outer waters, as were any close second and any likely form with one or two more bound waters, which may last only among outer ones. The lowest of those was then taken, by that method and the potential's vibrations, or by DFT's own where those were in doubt. It's used in every method. The model with no outer waters uses the form from which that cluster was begun, which needn't be its own lowest. Except under its clusters, a species is described below as it is with no outer waters.", "outer_waters": "The learned potential searched about 250 arrangements of the outer waters on that form, and B3LYP-D4 relaxed the whole of the likeliest cluster in which the solute keeps its protons and ligands. Its vibrations are from one-sided differences of DFT's forces, less the potential's estimate of their anharmonic error. A solute X has the chemical potential of X(H₂O)₁₂, less that of (H₂O)₁₂ at a twelfth of the liquid's concentration. One minimum so stands for the liquid's many arrangements. Bound waters may come off as it relaxes, which leaves more than 12 outer ones, and those further ones are subtracted at water's own chemical potential. The solute's conformation isn't searched again among the waters, so it may keep an inner hydrogen bond that they would really open. A free ligand, or an ion with only water's ligands, usually has the mean of two or three independent searches. Any CCSD(T) value with outer waters is ωB97M-V's, plus what CCSD(T) changes in the reaction without them, in which each proton is for this counted as H₃O⁺ less H₂O. There is none if a species has another form among the waters.", "free_energies": "All methods share the terms for nuclear motion: a rigid rotor with B3LYP-D4's unscaled harmonic vibrations, from differences of its forces, with Grimme's free-rotor entropy for modes under about 100 cm⁻¹. Small imaginary wavenumbers, which waters' nearly free turns often give, count as real. The terms include the spin's multiplicity and the symmetry number, which for a complex and its clusters is that of its donors on the nearest ideal polyhedron, halved if it's chiral and its ligand isn't. A linear complex has the whole molecule's, if that is larger. Other forms, conformers and orbital degeneracy aren't counted. Solutes are at 1 mol/L, and water is the pure liquid.", "energies": "Final energies are single points by PySCF, in the def2-TZVPD basis with density fitting, in SMD's continuum of water at 25 °C, with SMD18's radii for Br and I and at least 2 Å for each metal. Elements past Kr have def2's scalar-relativistic core potentials, and there is no other relativity, no spin–orbit coupling and no counterpoise correction. The second continuum is C-PCM, with 1.2 times the van der Waals radii (1.32 Å for H, and at least 2.4 Å for metals) and no surface tensions. The values in a vacuum are on the same structures. There most ions with two or more negative charges don't bind their last electrons, which only the basis holds in.", "water": "With outer waters, a water molecule's chemical potential is the step from (H₂O)₁₂ to (H₂O)₁₃, by the means of about 16 searches of each. Without them, it's that of one molecule in the continuum, at 55.34 mol/L.", "properties": "Charges, spins and Wiberg's bond orders are of ωB97M-V's orbitals in SMD, in intrinsic atomic orbitals that are built on the free atoms' Hartree–Fock orbitals. The frontier levels are that calculation's too, where the lowest empty one is often a diffuse state, and the dipole is about the centre of mass.", "tests": "Of 464 species that were searched again with twice the starts, 13 came out over 14 kJ/mol lower with outer waters, which is 2.5 powers of ten in a constant, and 13 as much higher. The largest fall was 25 kJ/mol. Of 925 searches of outer waters on ions that had several, 1 ended over 25 kJ/mol above their middle one, or the lower of two. Such a stray is left out, but wouldn't be noticed in a complex with a ligand, which nearly always has only one. In 189 reactions with no outer waters, ωB97M-V/def2-QZVPPD was 2.9 kJ/mol from the main method on average (4.2% of their free energies' mean size). In 189 reactions with no outer waters, ωB97M-V by Psi4 was 0.9 kJ/mol from the main method on average (1.3% of their free energies' mean size).", "runs": "The runs below include those on rival forms, whose warnings needn't apply to the forms that are used."}, "results": [{"model": "with 12 outer waters", "equation": "[Au(H₂O)₂]⁺ + C₁₀H₁₂N₂O₈⁴⁻ ⇌ [Au(C₁₀H₁₃N₂O₈)(OH)]³⁻ + H₂O", "known_error": "Against 553 binding constants that were measured, or follow from measured constants, ωB97M-V's values with 12 outer waters were 2.5 powers of ten off on average (50% of their mean size), with a mean error of +1.8. The other methods' average misses were: PBE0-D3(BJ) 3.3, r²SCAN-D4 2.9, CCSD(T) 2.5 (on 131). Between like-charged cases that differ only in the ion or the ligand, the 2741 changes were off by 67% of their measured mean size, and 92% of the 1754 of a power of ten or more had the right sign. Within one oxidation state, the 2708 changes were off by 67% of their measured mean size, and 92% of the 1736 of a power of ten or more had the right sign. The check of ωB97M-V, whose marks were 2 powers of ten, 50% and 85%, was missed. For the 80 with a ligand that we class, like this one, as binding by three or more donors, the mean error was +6.2, with a standard deviation of 4.0. For the 21 with this ligand, the mean error was +11.7, with a standard deviation of 2.4. Too few have this case's charges or this ion to give an error for those.", "scatter": "Independent searches of one solute's outer waters scatter by about 6 kJ/mol, which here is a standard deviation of about 1.3 in the value.", "log₁₀ K of binding": {"ωB97M-V": 13.8, "PBE0-D3(BJ)": 13.4, "r²SCAN-D4": 15.4}, "agreement": "The 3 methods agree in sign, and span 2.0, or 14% of ωB97M-V's value. They share the structures and the model of the water, whose errors aren't in that spread."}, {"model": "with no outer waters", "equation": "[Au(H₂O)₂]⁺ + C₁₀H₁₂N₂O₈⁴⁻ ⇌ [Au(C₁₀H₁₃N₂O₈)(OH)]³⁻ + H₂O", "known_error": "Against 553 binding constants that were measured, or follow from measured constants, ωB97M-V's values with no outer waters were 9.3 powers of ten off on average (185% of their mean size), with a mean error of +9.3. The other methods' average misses were: PBE0-D3(BJ) 10.0, r²SCAN-D4 10.1, LC-ωPBE-D3(BJ) 10.4, CCSD(T) 9.1 (on 188). Between like-charged cases that differ only in the ion or the ligand, the 2741 changes were off by 121% of their measured mean size, and 93% of the 1754 of a power of ten or more had the right sign. Within one oxidation state, the 2708 changes were off by 120% of their measured mean size, and 93% of the 1736 of a power of ten or more had the right sign. The check of ωB97M-V, whose marks were 2 powers of ten, 50% and 85%, was missed. For the 80 with a ligand that we class, like this one, as binding by three or more donors, the mean error was +16.8, with a standard deviation of 9.9. For the 21 with this ligand, the mean error was +27.0, with a standard deviation of 9.8. Too few have this case's charges or this ion to give an error for those.", "log₁₀ K of binding": {"ωB97M-V": 20.3, "PBE0-D3(BJ)": 22.2, "r²SCAN-D4": 25.0, "LC-ωPBE-D3(BJ)": 21.2}, "agreement": "The 4 methods agree in sign, and span 4.7, or 23% of ωB97M-V's value. They share the structures and the model of the water, whose errors aren't in that spread.", "in_another_continuum": {"ωB97M-V in C-PCM": 28.2}}], "free_energy's_parts_kJ_per_mol": {"ωB97M-V energy in a vacuum": -1333.9, "ωB97M-V SMD solvation": 1193.4, "B3LYP-D4 nuclear motion, with spin and symmetry": 24.3, "total with no outer waters": -116.2, "ωB97M-V change to the model with outer waters": 37.4, "total with 12 outer waters": -78.8}, "species": [{"species": "[Au(H₂O)₂]⁺", "spin": "singlet", "coordination_number": 2, "shape": "linear", "bonds_to_the_centre": [{"donor": "H₂O", "B3LYP-D4_lengths_Å": [2.071, 2.071], "ωB97M-V_bond_orders": [0.32, 0.32]}], "ωB97M-V_charges_e": {"Au": 0.61, "H₂O, on average": 0.2}, "most_positive_proton": {"on": "O", "ωB97M-V_charge_e": 0.456, "B3LYP-D4_bond_length_Å": 0.975}, "ωB97M-V_levels_eV": {"highest filled": -10.307, "lowest empty": 0.31}, "ωB97M-V_dipole_D": 3.7, "ωB97M-V_SMD_solvation_energy_kJ_per_mol": -307.2, "B3LYP-D4_zero_point_energy_kJ_per_mol": 132.3, "B3LYP-D4_symmetric_stretch_of_the_bonds_to_the_centre_cm⁻¹": 413, "symmetry_number": 2, "searched": {"relaxations by the learned potential": 264, "constitutions ranked by DFT": 5, "forms that DFT began to relax": 6}, "its_clusters_with_outer_waters": [{"hydrogen_bonds_given_to_the_outer_waters": 4, "hydrogen_bonds_taken_from_them": 1, "ωB97M-V_charge_on_them_e": 0.39, "B3LYP-D4_bonds_to_the_centre_Å": {"H₂O": [2.047, 2.049]}, "ωB97M-V_chemical_potential_less_that_with_no_outer_waters_kJ_per_mol": -19.6}, {"hydrogen_bonds_given_to_the_outer_waters": 4, "hydrogen_bonds_taken_from_them": 0, "ωB97M-V_charge_on_them_e": 0.42, "B3LYP-D4_bonds_to_the_centre_Å": {"H₂O": [2.046, 2.055]}, "ωB97M-V_chemical_potential_less_that_with_no_outer_waters_kJ_per_mol": -24.2}, {"hydrogen_bonds_given_to_the_outer_waters": 4, "hydrogen_bonds_taken_from_them": 0, "ωB97M-V_charge_on_them_e": 0.4, "B3LYP-D4_bonds_to_the_centre_Å": {"H₂O": [2.044, 2.048]}, "ωB97M-V_chemical_potential_less_that_with_no_outer_waters_kJ_per_mol": -22.8}]}, {"species": "C₁₀H₁₂N₂O₈⁴⁻", "spin": "singlet", "ωB97M-V_most_negative_donor's_charge_e": -0.8, "ωB97M-V_levels_eV": {"highest filled": -7.867, "lowest empty": 1.064}, "ωB97M-V_dipole_D": 9.21, "ωB97M-V_SMD_solvation_energy_kJ_per_mol": -2376.1, "B3LYP-D4_zero_point_energy_kJ_per_mol": 605.6, "symmetry_number": 1, "searched": {"relaxations by the learned potential": 352, "constitutions ranked by DFT": 1, "forms that DFT began to relax": 5}, "its_clusters_with_outer_waters": [{"hydrogen_bonds_given_to_the_outer_waters": 0, "hydrogen_bonds_taken_from_them": 13, "ωB97M-V_charge_on_them_e": -1.1, "ωB97M-V_chemical_potential_less_that_with_no_outer_waters_kJ_per_mol": -44.9}, {"hydrogen_bonds_given_to_the_outer_waters": 0, "hydrogen_bonds_taken_from_them": 13, "ωB97M-V_charge_on_them_e": -1.1, "ωB97M-V_chemical_potential_less_that_with_no_outer_waters_kJ_per_mol": -43.7}, {"hydrogen_bonds_given_to_the_outer_waters": 0, "hydrogen_bonds_taken_from_them": 13, "ωB97M-V_charge_on_them_e": -1.13, "ωB97M-V_chemical_potential_less_that_with_no_outer_waters_kJ_per_mol": -47.0}]}, {"species": "[Au(C₁₀H₁₃N₂O₈)(OH)]³⁻", "spin": "singlet", "coordination_number": 2, "shape": "linear", "opposite_each_other": ["OH and carboxyl O of C₁₀H₁₃N₂O₈"], "bonds_to_the_centre": [{"donor": "carboxyl O of C₁₀H₁₃N₂O₈", "B3LYP-D4_lengths_Å": [2.052], "ωB97M-V_bond_orders": [0.33]}, {"donor": "OH", "B3LYP-D4_lengths_Å": [2.012], "ωB97M-V_bond_orders": [0.44]}], "ωB97M-V_charges_e": {"Au": 0.46, "C₁₀H₁₃N₂O₈": -2.76, "OH": -0.7}, "the_ligands'_movable_protons_are_on": {"amine N": 1}, "most_positive_proton": {"on": "O", "ωB97M-V_charge_e": 0.378, "B3LYP-D4_bond_length_Å": 0.969}, "ωB97M-V_levels_eV": {"highest filled": -8.248, "lowest empty": 0.99}, "ωB97M-V_dipole_D": 15.81, "ωB97M-V_SMD_solvation_energy_kJ_per_mol": -1459.2, "B3LYP-D4_zero_point_energy_kJ_per_mol": 682.5, "symmetry_number": 1, "searched": {"relaxations by the learned potential": 396, "constitutions ranked by DFT": 29, "forms that DFT began to relax": 9}, "other_forms": [{"form": "[Au(C₁₀H₁₂N₂O₈)]³⁻", "spin": "singlet", "shape": "linear", "donors": {"carboxyl O of C₁₀H₁₂N₂O₈": 2}, "free_energy_above_it_with_no_outer_waters_kJ_per_mol": {"ωB97M-V": 1.7, "PBE0-D3(BJ)": 9.8, "r²SCAN-D4": 14.3, "LC-ωPBE-D3(BJ)": 1.2}}], "B3LYP-D4_harmonic_wavenumbers_cm⁻¹": "20i 5 20 27 34 41 48 56 60 62 64 83 84 91 134 148 168 191 192 197 236 248 298 330 338 386 397 416 443 504 522 531 563 574 588 601 617 635 696 707 717 721 813 836 864 903 913 924 937 960 968 983 992 1011 1026 1069 1083 1112 1161 1203 1212 1230 1260 1282 1303 1314 1334 1340 1344 1365 1373 1381 1392 1395 1404 1412 1417 1424 1432 1445 1448 1453 1458 1472 1564 1612 1613 1644 2998 3016 3049 3096 3097 3099 3107 3109 3114 3161 3163 3172 3266 3785", "B3LYP-D4_atoms_Å": "Au 0.000 0.000 0.000; O 4.776 -1.132 -0.145; C 5.934 -1.611 -0.074; O 6.246 -2.825 0.020; C 7.114 -0.625 -0.047; N 6.741 0.743 -0.514; C 7.661 1.781 0.038; C 7.285 2.157 1.482; O 6.153 1.802 1.895; O 8.144 2.827 2.109; C 6.590 0.804 -2.005; C 5.860 2.076 -2.432; N 4.673 2.316 -1.622; C 4.421 3.701 -1.268; C 4.015 4.688 -2.387; O 3.685 5.845 -1.996; O 4.048 4.313 -3.590; C 3.502 1.557 -2.009; C 2.546 1.217 -0.864; O 1.462 0.643 -1.287; O 2.803 1.458 0.320; H 7.458 -0.549 0.994; H 7.949 -0.982 -0.662; H 8.691 1.411 -0.029; H 7.580 2.688 -0.573; H 7.591 0.746 -2.453; H 6.026 -0.090 -2.296; H 5.643 1.980 -3.512; H 6.526 2.944 -2.332; H 5.325 4.118 -0.793; H 3.635 3.739 -0.500; H 3.814 0.590 -2.432; H 2.906 2.054 -2.799; O -1.446 -0.658 1.235; H 5.801 0.960 -0.128; H -2.225 -0.841 0.688", "its_clusters_with_outer_waters": [{"hydrogen_bonds_given_to_the_outer_waters": 1, "hydrogen_bonds_taken_from_them": 12, "ωB97M-V_charge_on_them_e": -0.83, "B3LYP-D4_bonds_to_the_centre_Å": {"carboxyl O of C₁₀H₁₃N₂O₈": [2.057], "OH": [2.014]}, "ωB97M-V_chemical_potential_less_that_with_no_outer_waters_kJ_per_mol": -39.0}], "the_first_cluster's_B3LYP-D4_atoms_Å": "Au 0.000 0.000 0.000; O 4.646 -0.559 -1.075; C 5.773 -0.979 -0.718; O 6.086 -2.174 -0.477; C 6.884 0.051 -0.503; N 6.450 1.458 -0.757; C 7.342 2.428 -0.061; C 7.062 2.494 1.444; O 6.009 1.986 1.885; O 7.929 3.113 2.127; C 6.288 1.760 -2.220; C 5.429 3.011 -2.417; N 4.262 3.010 -1.543; C 3.931 4.287 -0.942; C 3.436 5.411 -1.869; O 3.113 6.496 -1.291; O 3.385 5.219 -3.111; C 3.129 2.228 -1.999; C 2.314 1.586 -0.877; O 1.290 0.921 -1.311; O 2.617 1.707 0.316; H 7.218 -0.023 0.539; H 7.743 -0.163 -1.154; H 8.385 2.150 -0.261; H 7.170 3.430 -0.474; H 7.287 1.882 -2.657; H 5.809 0.882 -2.665; H 5.174 3.068 -3.490; H 6.020 3.910 -2.194; H 4.814 4.679 -0.412; H 3.160 4.140 -0.171; H 3.480 1.403 -2.636; H 2.423 2.812 -2.620; O -1.331 -0.908 1.208; H 5.499 1.587 -0.357; H -1.006 -1.825 1.354; O -3.787 -0.955 0.163; H -4.372 -1.163 0.905; H -2.868 -0.953 0.557; O 2.324 8.668 -2.766; H 2.604 7.906 -2.199; H 2.366 8.278 -3.663; O -1.752 0.384 3.504; H -2.694 0.257 3.688; H -1.592 -0.111 2.650; O 10.224 4.172 1.102; H 10.769 3.423 0.821; H 9.389 3.761 1.440; O -0.290 -3.493 1.573; H -0.836 -4.165 1.139; H 0.548 -3.459 1.039; O 7.504 3.375 4.812; H 7.653 3.274 3.838; H 8.342 3.722 5.153; O 4.229 -2.602 1.635; H 4.894 -2.612 0.914; H 4.121 -1.640 1.836; O 2.025 -3.402 0.171; H 2.789 -3.120 0.731; H 2.081 -2.822 -0.625; O 2.616 6.959 -5.020; H 3.407 7.132 -5.551; H 2.916 6.326 -4.310; O 2.451 -1.753 -2.036; H 3.312 -1.400 -1.687; H 1.868 -0.974 -1.996; O 3.302 6.812 1.397; H 3.101 7.749 1.538; H 3.239 6.686 0.414; O 3.936 0.098 2.149; H 3.339 0.530 1.502; H 4.752 0.635 2.078"}], "run_times": ["a search by a learned potential (OrbMol-v2, with a cheap continuum), with single points by B3LYP-D4 in C-PCM water in PySCF, 2 runs (3 to 7 atoms): 18 to 46 s each on 8 vCPUs (AMD EPYC).", "relaxation of the likeliest forms by B3LYP-D4 in C-PCM water, in PySCF, 3 runs (3 to 10 atoms): 17 to 96 s each on 4 vCPUs (AMD EPYC).", "a search by a learned potential (OrbMol-v2, with a cheap continuum), with single points and forces by B3LYP-D4 in C-PCM water in PySCF (10 atoms): 76 s on 8 vCPUs (AMD EPYC).", "vibrations by B3LYP-D4 in C-PCM water, in PySCF, 2 runs (3 to 7 atoms): 5 to 59 s each on 4 vCPUs (AMD EPYC).", "def2-TZVPD single points in PySCF, in four functionals in SMD water, and in ωB97M-V also in C-PCM and a vacuum, 3 runs (3 to 7 atoms): 11 to 86 s each on 4 vCPUs (AMD EPYC, Intel Xeon).", "a search for forms with more bound waters by a learned potential (OrbMol-v2, with a cheap continuum), with single points by B3LYP-D4 in C-PCM water in PySCF (10 atoms): 23 s on 8 vCPUs (Intel Xeon).", "a search of outer waters by a learned potential (OrbMol-v2, with a cheap continuum), 7 runs (43 to 72 atoms): 537 to 2,018 s each on 32 vCPUs (AMD EPYC, Intel Xeon).", "relaxation with outer waters by B3LYP-D4 in C-PCM water, in PySCF, 3 runs (43 atoms): 338 to 478 s each on 16 vCPUs (AMD EPYC).", "vibrations with outer waters by B3LYP-D4 in C-PCM water, in PySCF, 24 runs (43 to 72 atoms): 1,168 to 4,169 s each on 32 vCPUs (AMD EPYC, Intel Xeon).", "def2-TZVPD single points in PySCF, in three functionals in SMD water, 3 runs (43 atoms): 1,108 to 1,358 s each on 8 vCPUs (AMD EPYC, Intel Xeon).", "a search by a learned potential (OrbMol-v2, with a cheap continuum), with single points by B3LYP-D4 in C-PCM water in PySCF (32 atoms): 749 s on 16 vCPUs (AMD EPYC).", "relaxation of the likeliest forms by B3LYP-D4 in C-PCM water, in PySCF, 2 runs (32 to 39 atoms): 1,535 to 2,459 s each on 16 vCPUs (AMD EPYC, Intel Xeon).", "def2-TZVPD single points in PySCF, in four functionals in SMD water, and in ωB97M-V also in C-PCM and a vacuum, 4 runs (32 atoms): 1,135 to 1,642 s each on 8 vCPUs (AMD EPYC).", "vibrations by B3LYP-D4 in C-PCM water, in PySCF, 3 runs (32 to 36 atoms): 958 to 2,494 s each on 32 vCPUs (AMD EPYC, Intel Xeon).", "relaxation with outer waters by B3LYP-D4 in C-PCM water, in PySCF, 4 runs (68 to 72 atoms): 1,056 to 1,717 s each on 32 vCPUs (AMD EPYC, Intel Xeon).", "def2-TZVPD single points in PySCF, in three functionals in SMD water, 4 runs (68 to 72 atoms): 1,332 to 1,470 s each on 60 vCPUs (Intel Xeon).", "a search by a learned potential (OrbMol-v2, with a cheap continuum), with single points and forces by B3LYP-D4 in C-PCM water in PySCF (39 atoms): 3,190 s on 16 vCPUs (Intel Xeon).", "def2-TZVPD single points in PySCF, in four functionals in SMD water, and in ωB97M-V also in C-PCM and a vacuum, 4 runs (33 to 36 atoms): 903 to 1,859 s each on 16 vCPUs (AMD EPYC).", "a search for forms with more bound waters by a learned potential (OrbMol-v2, with a cheap continuum), with single points by B3LYP-D4 in C-PCM water in PySCF (39 atoms): 166 s on 16 vCPUs (AMD EPYC)."]}